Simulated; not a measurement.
{"formula": "La2FeIrSi4", "space_group": "Amm2", "property": "plasma frequency and Fermi velocity", "method": {"name": "r²SCAN", "program": "The DFT code and BoltzTraP2 26.3.1", "known_error": "In our tests on 28 metals, its plasma frequencies missed the measured ones by 13% in the median and were mostly too high, most of all in the magnets Fe and FeSn, at 1.7 and 2.6 times the measured."}, "notes": ["BoltzTraP2 interpolated the bands from 2352 irreducible k-points. The sums over the Fermi surface are at 300 K, without spin–orbit coupling. The plasma frequency is Drude's, unscreened. All electrons are taken to have one mean free path λ, which isn't calculated. Correlations that make electrons heavier are left out.", "These are the figures of the magnetic order that is given, and can change much with that order.", "The remaining notes are on the crystal's structure and ground state.", "r²SCAN puts the magnetic metals Cr, Fe and Co too low in energy beside many of their compounds, so one that has been made can seem unstable, most of all where that element is among its competing phases."], "caution": "The crystal's structure or ground state is in some doubt; see the notes after the results.", "values": {"plasma_frequency_eV": 1.97, "rms_fermi_velocity_1e5_m_per_s": 2.52, "resistivity_times_mean_free_path_1e-16_ohm_m2": 35.8, "lowest_plasma_frequency_eV": 1.39, "highest_plasma_frequency_eV": 2.22, "resistivity_times_mean_free_path_along_best_axis_1e-16_ohm_m2": 28.0, "resistivity_times_mean_free_path_along_worst_axis_1e-16_ohm_m2": 57.5}, "structure": {"cell": {"a": 4.078, "b": 4.237, "c": 17.31}, "sites": [["La", "2a", 0, 0, 0], ["La", "2b", 0.5, 0, 0.2067], ["Fe", "2a", 0, 0, 0.3521], ["Ir", "2b", 0.5, 0, 0.8535], ["Si", "2a", 0, 0, 0.6395], ["Si", "2a", 0, 0, 0.786], ["Si", "2b", 0.5, 0, 0.4184], ["Si", "2b", 0.5, 0, 0.5652]], "relaxed_in": "r²SCAN", "starting_structure": "a calculated one from the Open Quantum Materials Database"}, "ground_state": {"method": "r²SCAN", "program": "dft", "energy_above_hull_meV_per_atom": 30, "magnetic_order": "antiferromagnetic"}, "notes_on_the_results": {"notes": ["The plasma frequency is 2.22 eV along a, 2.18 along c and 1.39 along b, with a root mean square of 1.97. On their own k-mesh, these sums have 0.44 states per eV and atom at the Fermi level.", "The resistivity times λ is 28.0 × 10⁻¹⁶ Ω m² along a, 32.6 along c and 57.5 along b, with a harmonic mean of 35.8.", "The remaining notes are on the crystal's structure and ground state.", "Only some starts reach its moments, and DFT often gives such a metal moments that the real one lacks, so this one's may not be real."]}, "run_times": {"this_property": ["r²SCAN single point with band energies, 13 runs (16 atoms, 288 k-points, spin-polarised): from 87 s (bands at 64 k-points) to 2.5 min (bands at 320 k-points) on 16 vCPUs (AMD EPYC), summing to 26 min.", "BoltzTraP2, band interpolation and Boltzmann transport, 5 runs (16 atoms, 14 bands): from 4 s (64 irreducible k-points) to 37 s (2,352 irreducible k-points) on 4 vCPUs (AMD EPYC), summing to 57 s.", "Together these used 6.9 vCPU-hours."]}}